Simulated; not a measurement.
{"material": "CuZn(110) on Ca-ended CaSnO₃(010) (orthorhombic perovskite structure)", "family": "metal films on oxides and halides", "design": {"metal": "CuZn(110)", "substrate": "CaSnO3(010):Ca"}, "interface": "CuZn(110) on Ca-ended CaSnO₃(010) (orthorhombic perovskite structure)", "metal_structure": "caesium chloride", "model": "A clean film on a clean face, at 0 K. It is strained to a common cell with at least six of its atoms to a layer, and never to a smaller one or a multiple of that, even where the two lattices match, so it usually meets the face at many different sites. The work of adhesion is the work to part them, or twice the metal's surface energy if that is less. The contact angle follows from it by the Young–Dupré equation.", "method": "r²SCAN+rVV10 with PAW at 450 eV, in the DFT code. The learned potential PET-MAD searched for the face's reconstruction and the film's placing, and DFT relaxed the lowest that it found, with the ceramic's lower half held and the film's outer layers rigid. There is no dipole correction. Each material's crystal and surface energy, and an insulator's band edges, were calculated once beforehand, and aren't among this design's timed runs.", "check_against_measurements": {"summary": "The work of adhesion was compared with published wetting, mostly read at second hand (Harding 1970, Ogino 1973, Li 1992, Gladkikh 2015, and others). Nearly all is of liquid drops, whose works were divided by 0.78, the median ratio of the liquids' measured tensions to the calculated surface energies. On 46 pairs, changes were 0.73 J/m² off, against 0.84 for predicting none, but changes of substrate alone were no better than predicting none, and Fe, Co and Ni on silica came out about 1 J/m² too low. So the least change is supported only for a change of metal. A single contact angle, fitted to all pairs, does better, at 0.60. Pairs that reacted in the laboratory were left out, though some are allowed here, such as Ti on MgO. The angle was not scored, and the height and the barrier are unchecked. Three pairs that were found later, on Y₂O₃ and BaTiO₃, were missed by 0.4 to 0.6 J/m², and leave those figures nearly as they are. Only 16 of the listed crystals were compared, so the rest are unchecked, as are films of Sb, Bi and compounds.", "properties": {"work of adhesion": {"bar": "missed, with an error in a change of 0.73 J/m² where at most 0.45 was allowed, and 73% of signs right where 80% were needed", "least_change_taken_as_resolved": "0.8 J/m²"}}, "failed": {"a work of adhesion's change between two substrates": "an error in a change of 0.68 J/m², against a bar of 0.45 and 0.60 for predicting no change"}}, "warnings": ["This face's ending names its highest atoms, or an ionic crystal's highest cation, which needn't make up its whole outer plane.", "A barrier below about 1 eV may be no barrier at all, since r²SCAN's Fermi level stops near its own conduction edge, which lies up to 0.8 eV below HSE06's.", "The film is perfectly ordered, and none of its elements is let gather at a face. Its contact angle is only formal."], "work_of_adhesion_J_per_m2": 0.85, "work_to_part_J_per_m2": 0.85, "work_to_part_before_sides_relax_J_per_m2": 1.13, "work_to_part_by_PET_MAD_J_per_m2": 0.67, "given_back_as_sides_relax_J_per_m2": {"film": 0.22, "ceramic": 0.06}, "contact_angle_degrees": 118, "metal_surface_energy_J_per_m2": 1.61, "ceramic_surface_energy_mean_of_both_faces_J_per_m2": 1.57, "first_layer_above_highest_ceramic_atom_angstrom": 2.52, "first_layer_to_nearest_ceramic_atom": {"Cu–Ca": {"least_angstrom": 3.06, "mean_angstrom": 3.32, "film_atoms": 8, "film_atoms_near_the_least": 6, "near_means_within_angstrom": 0.35}, "Cu–O": {"least_angstrom": 3.26, "mean_angstrom": 3.36, "film_atoms": 8, "film_atoms_near_the_least": 6, "near_means_within_angstrom": 0.35}, "Cu–Sn": {"least_angstrom": 4.88, "mean_angstrom": 5.07, "film_atoms": 8, "film_atoms_near_the_least": 8, "near_means_within_angstrom": 0.35}, "Zn–Ca": {"least_angstrom": 3.02, "mean_angstrom": 3.1, "film_atoms": 8, "film_atoms_near_the_least": 8, "near_means_within_angstrom": 0.35}, "Zn–O": {"least_angstrom": 2.06, "mean_angstrom": 2.79, "film_atoms": 8, "film_atoms_near_the_least": 4, "near_means_within_angstrom": 0.35}, "Zn–Sn": {"least_angstrom": 4.0, "mean_angstrom": 4.59, "film_atoms": 8, "film_atoms_near_the_least": 4, "near_means_within_angstrom": 0.35}}, "in_the_top_angstrom_of_a_cell_of_the_bare_face": "2 O and 2 Ca", "area_angstrom2": 93.5, "film_principal_strains": [0.0032, -0.0245], "angle_as_laid_between_film_shortest_in_plane_bond_and_face_shortest_repeat_degrees": 34.5, "k_mesh": [5, 2, 1], "electron_barrier_with_HSE06_edges_eV": 0.92, "ceramic_HSE06_gap_on_its_mesh_eV": 4.28, "barrier_range_over_the_middle_atoms_eV": 0.37, "barrier_definition": "The bulk's HSE06 conduction edge, lined up on the electrostatic potential at the slab's middle atoms, less the slab's r²SCAN+rVV10 Fermi level. The range is the span of those atoms' line-ups. That span is between single sites of a thin, relaxed slab, and isn't the mean's error. In 173 test designs the innermost atoms alone moved the mean by at most about 0.25 eV.", "bulk_HSE06_and_r2SCAN_edges_seconds_on_16_CPUs": 194, "crystals": ["CaSnO₃ is indexed in Pnma, with a = 5.670 Å, b = 7.870 Å, c = 5.498 Å, as DFT relaxed it. It started from the Crystallography Open Database's entry 9015404, which PET-MAD relaxed first.", "CuZn is indexed in Pm-3m, with a = 2.906 Å, as DFT relaxed it. It started from the Crystallography Open Database's entry 9008814, which PET-MAD relaxed first."], "structure_relaxed_by_PET_MAD": {"cell_angstrom": [[0.0, 5.67, 0.0], [-16.493, 0.0, 0.0], [0.0, 0.0, 34.192]], "elements": ["Ca", "Ca", "Ca", "Ca", "Ca", "Ca", "O", "O", "O", "O", "O", "O", "O", "O", "O", "O", "O", "O", "Sn", "Sn", "Sn", "Sn", "Sn", "Sn", "O", "O", "O", "O", "O", "O", "Ca", "Ca", "Ca", "Ca", "Ca", "Ca", "O", "O", "O", "O", "O", "O", "O", "O", "O", "O", "O", "O", "Sn", "Sn", "Sn", "Sn", "Sn", "Sn", "O", "O", "O", "O", "O", "O", "Ca", "Ca", "Ca", "Ca", "Ca", "Ca", "O", "O", "O", "O", "O", "O", "O", "O", "O", "O", "O", "O", "Sn", "Sn", "Sn", "Sn", "Sn", "Sn", "O", "O", "O", "O", "O", "O", "Ca", "Ca", "Ca", "Ca", "Ca", "Ca", "O", "O", "O", "O", "O", "O", "O", "O", "O", "O", "O", "O", "Sn", "Sn", "Sn", "Sn", "Sn", "Sn", "O", "O", "O", "O", "O", "O", "Zn", "Zn", "Zn", "Zn", "Zn", "Zn", "Zn", "Zn", "Cu", "Cu", "Cu", "Cu", "Cu", "Cu", "Cu", "Cu", "Zn", "Zn", "Zn", "Zn", "Zn", "Zn", "Zn", "Zn", "Cu", "Cu", "Cu", "Cu", "Cu", "Cu", "Cu", "Cu", "Zn", "Zn", "Zn", "Zn", "Zn", "Zn", "Zn", "Zn", "Cu", "Cu", "Cu", "Cu", "Cu", "Cu", "Cu", "Cu", "Zn", "Zn", "Zn", "Zn", "Zn", "Zn", "Zn", "Zn", "Cu", "Cu", "Cu", "Cu", "Cu", "Cu", "Cu", "Cu"], "positions_angstrom": [[-8.189, 5.31, 19.523], [-2.703, 5.368, 19.564], [-13.656, 5.396, 19.567], [-11.096, 2.561, 19.566], [-5.538, 2.535, 19.569], [-0.06, 2.474, 19.518], [-7.708, 3.071, 19.679], [-2.242, 3.072, 19.761], [-13.386, 3.051, 19.806], [-6.007, 0.237, 19.771], [-0.533, 0.234, 19.673], [-11.373, 0.218, 19.803], [-9.302, 1.132, 18.15], [-3.84, 1.17, 18.215], [-14.809, 1.122, 18.155], [-9.929, 3.961, 18.166], [-4.407, 4.007, 18.214], [-15.443, 3.965, 18.14], [-8.23, 2.833, 17.746], [-2.769, 2.847, 17.733], [-13.791, 2.844, 17.75], [-10.954, 5.68, 17.753], [-5.481, 5.684, 17.738], [-16.513, 5.668, 17.738], [-7.178, 4.591, 17.315], [-1.727, 4.572, 17.318], [-12.694, 4.591, 17.445], [-6.522, 1.737, 17.324], [-1.071, 1.755, 17.311], [-12.047, 1.759, 17.445], [-8.18, 0.305, 15.72], [-2.675, 0.309, 15.708], [-13.688, 0.291, 15.754], [-5.577, 3.146, 15.712], [-0.068, 3.14, 15.717], [-11.053, 3.127, 15.754], [-8.797, 2.627, 15.77], [-3.33, 2.617, 15.763], [-14.283, 2.623, 15.773], [-10.458, 5.461, 15.776], [-4.922, 5.455, 15.765], [-15.942, 5.463, 15.765], [-6.592, 1.681, 14.217], [-1.093, 1.684, 14.214], [-12.088, 1.677, 14.246], [-7.156, 4.519, 14.215], [-1.655, 4.515, 14.216], [-12.651, 4.511, 14.247], [-11.006, -0.009, 13.774], [-5.499, -0.004, 13.771], [-16.497, -0.005, 13.768], [-8.243, 2.83, 13.77], [-2.75, 2.831, 13.77], [-13.734, 2.826, 13.773], [-9.926, 3.954, 13.388], [-4.425, 3.957, 13.375], [-15.413, 3.954, 13.386], [-9.326, 1.118, 13.387], [-3.822, 1.12, 13.375], [-14.814, 1.119, 13.384], [-8.324, 5.364, 11.799], [-2.827, 5.364, 11.799], [-13.822, 5.364, 11.799], [-10.917, 2.528, 11.799], [-5.42, 2.528, 11.799], [-16.415, 2.528, 11.799], [-7.674, 3.053, 11.799], [-2.176, 3.053, 11.799], [-13.171, 3.053, 11.799], [-6.07, 0.218, 11.799], [-0.573, 0.218, 11.799], [-11.568, 0.218, 11.799], [-9.342, 1.143, 10.271], [-3.844, 1.143, 10.271], [-14.84, 1.143, 10.271], [-9.901, 3.978, 10.271], [-4.403, 3.978, 10.271], [-15.398, 3.978, 10.271], [-8.247, 2.826, 9.84], [-2.749, 2.826, 9.84], [-13.744, 2.826, 9.84], [-10.996, 5.661, 9.84], [-5.498, 5.661, 9.84], [-0.001, 5.661, 9.84], [-7.147, 4.507, 9.361], [-1.65, 4.507, 9.361], [-12.645, 4.507, 9.361], [-6.598, 1.672, 9.36], [-1.101, 1.672, 9.36], [-12.096, 1.672, 9.36], [-8.132, 0.289, 7.794], [-2.634, 0.289, 7.794], [-13.629, 0.289, 7.794], [-5.614, 3.124, 7.794], [-0.117, 3.124, 7.794], [-11.112, 3.124, 7.794], [-8.832, 2.62, 7.878], [-3.335, 2.62, 7.878], [-14.33, 2.62, 7.878], [-10.412, 5.455, 7.878], [-4.914, 5.455, 7.878], [-15.909, 5.455, 7.878], [-6.672, 1.606, 6.255], [-1.174, 1.606, 6.255], [-12.169, 1.606, 6.255], [-7.075, 4.441, 6.255], [-1.578, 4.441, 6.255], [-12.573, 4.441, 6.255], [-10.898, 0.029, 5.933], [-5.401, 0.029, 5.933], [-16.396, 0.029, 5.933], [-8.346, 2.864, 5.933], [-2.848, 2.864, 5.933], [-13.843, 2.864, 5.933], [-9.98, 3.944, 5.5], [-4.482, 3.944, 5.5], [-15.477, 3.944, 5.5], [-9.265, 1.109, 5.5], [-3.767, 1.109, 5.5], [-14.762, 1.109, 5.5], [-10.507, 5.741, 21.639], [-6.099, 5.799, 21.769], [-1.996, 5.885, 22.491], [-14.467, 5.919, 22.504], [-10.306, 8.754, 22.507], [-6.302, 8.722, 22.478], [-2.166, 8.625, 21.755], [-14.255, 8.577, 21.644], [-12.324, 7.256, 22.604], [-8.383, 7.121, 22.416], [-4.173, 7.284, 22.547], [0.054, 7.457, 22.525], [-12.445, 4.431, 22.605], [-8.342, 4.625, 22.529], [-4.106, 4.414, 22.538], [0.094, 4.288, 22.414], [-12.438, 5.867, 24.61], [-8.28, 5.905, 24.62], [-4.102, 5.869, 24.581], [-0.032, 5.861, 24.475], [-12.363, 8.702, 24.606], [-8.271, 8.695, 24.476], [-4.208, 8.71, 24.596], [-0.028, 8.738, 24.616], [-10.348, 7.227, 24.484], [-6.204, 7.209, 24.448], [-2.089, 7.386, 24.459], [-14.466, 7.358, 24.534], [-10.332, 4.524, 24.534], [-6.223, 4.554, 24.446], [-2.101, 4.376, 24.461], [-14.452, 4.392, 24.483], [-10.33, 5.881, 26.637], [-6.207, 5.881, 26.637], [-2.083, 5.881, 26.637], [-14.453, 5.881, 26.637], [-10.33, 8.716, 26.637], [-6.207, 8.716, 26.637], [-2.083, 8.716, 26.637], [-14.453, 8.716, 26.637], [-12.391, 7.299, 26.637], [-8.268, 7.299, 26.637], [-4.145, 7.299, 26.637], [-0.022, 7.299, 26.637], [-12.391, 4.464, 26.637], [-8.268, 4.464, 26.637], [-4.145, 4.464, 26.637], [-0.022, 4.464, 26.637], [-12.391, 5.881, 28.692], [-8.268, 5.881, 28.692], [-4.145, 5.881, 28.692], [-0.022, 5.881, 28.692], [-12.391, 8.716, 28.692], [-8.268, 8.716, 28.692], [-4.145, 8.716, 28.692], [-0.022, 8.716, 28.692], [-10.33, 7.299, 28.692], [-6.207, 7.299, 28.692], [-2.083, 7.299, 28.692], [-14.453, 7.299, 28.692], [-10.33, 4.464, 28.692], [-6.207, 4.464, 28.692], [-2.083, 4.464, 28.692], [-14.453, 4.464, 28.692]]}, "structure_relaxed_by_DFT": {"cell_angstrom": [[0.0, 5.67, 0.0], [-16.493, 0.0, 0.0], [0.0, 0.0, 34.192]], "elements": ["Ca", "Ca", "Ca", "Ca", "Ca", "Ca", "O", "O", "O", "O", "O", "O", "O", "O", "O", "O", "O", "O", "Sn", "Sn", "Sn", "Sn", "Sn", "Sn", "O", "O", "O", "O", "O", "O", "Ca", "Ca", "Ca", "Ca", "Ca", "Ca", "O", "O", "O", "O", "O", "O", "O", "O", "O", "O", "O", "O", "Sn", "Sn", "Sn", "Sn", "Sn", "Sn", "O", "O", "O", "O", "O", "O", "Ca", "Ca", "Ca", "Ca", "Ca", "Ca", "O", "O", "O", "O", "O", "O", "O", "O", "O", "O", "O", "O", "Sn", "Sn", "Sn", "Sn", "Sn", "Sn", "O", "O", "O", "O", "O", "O", "Ca", "Ca", "Ca", "Ca", "Ca", "Ca", "O", "O", "O", "O", "O", "O", "O", "O", "O", "O", "O", "O", "Sn", "Sn", "Sn", "Sn", "Sn", "Sn", "O", "O", "O", "O", "O", "O", "Zn", "Zn", "Zn", "Zn", "Zn", "Zn", "Zn", "Zn", "Cu", "Cu", "Cu", "Cu", "Cu", "Cu", "Cu", "Cu", "Zn", "Zn", "Zn", "Zn", "Zn", "Zn", "Zn", "Zn", "Cu", "Cu", "Cu", "Cu", "Cu", "Cu", "Cu", "Cu", "Zn", "Zn", "Zn", "Zn", "Zn", "Zn", "Zn", "Zn", "Cu", "Cu", "Cu", "Cu", "Cu", "Cu", "Cu", "Cu", "Zn", "Zn", "Zn", "Zn", "Zn", "Zn", "Zn", "Zn", "Cu", "Cu", "Cu", "Cu", "Cu", "Cu", "Cu", "Cu"], "positions_angstrom": [[-8.205, 5.289, 19.511], [-2.708, 5.348, 19.537], [-13.632, 5.398, 19.555], [-11.119, 2.564, 19.555], [-5.537, 2.512, 19.539], [-0.045, 2.454, 19.509], [-7.701, 3.065, 19.632], [-2.218, 3.069, 19.716], [-13.401, 3.057, 19.768], [-6.033, 0.235, 19.721], [-0.543, 0.228, 19.629], [-11.353, 0.224, 19.768], [-9.267, 1.091, 18.076], [-3.842, 1.156, 18.182], [-14.8, 1.094, 18.114], [-9.941, 3.932, 18.122], [-4.409, 3.991, 18.181], [-15.48, 3.923, 18.069], [-8.228, 2.82, 17.719], [-2.761, 2.835, 17.719], [-13.794, 2.837, 17.74], [-10.95, 5.673, 17.741], [-5.49, 5.67, 17.722], [-16.514, 5.655, 17.714], [-7.165, 4.561, 17.262], [-1.722, 4.551, 17.267], [-12.686, 4.574, 17.411], [-6.53, 1.715, 17.268], [-1.086, 1.725, 17.26], [-12.056, 1.74, 17.41], [-8.178, 0.311, 15.727], [-2.67, 0.316, 15.708], [-13.676, 0.3, 15.766], [-5.581, 3.152, 15.71], [-0.07, 3.146, 15.726], [-11.065, 3.135, 15.766], [-8.809, 2.626, 15.742], [-3.337, 2.61, 15.743], [-14.284, 2.618, 15.754], [-10.457, 5.453, 15.756], [-4.914, 5.446, 15.744], [-15.932, 5.461, 15.74], [-6.585, 1.694, 14.192], [-1.085, 1.697, 14.191], [-12.08, 1.689, 14.226], [-7.163, 4.533, 14.192], [-1.663, 4.529, 14.191], [-12.66, 4.524, 14.226], [-11.003, -0.004, 13.774], [-5.497, 0.001, 13.772], [-16.492, -0.0, 13.768], [-8.249, 2.835, 13.769], [-2.752, 2.836, 13.772], [-13.738, 2.831, 13.774], [-9.92, 3.968, 13.354], [-4.419, 3.969, 13.348], [-15.407, 3.966, 13.356], [-9.333, 1.13, 13.357], [-3.829, 1.133, 13.348], [-14.82, 1.133, 13.354], [-8.324, 5.364, 11.799], [-2.827, 5.364, 11.799], [-13.822, 5.364, 11.799], [-10.917, 2.528, 11.799], [-5.42, 2.528, 11.799], [-16.415, 2.528, 11.799], [-7.674, 3.053, 11.799], [-2.176, 3.053, 11.799], [-13.171, 3.053, 11.799], [-6.07, 0.218, 11.799], [-0.573, 0.218, 11.799], [-11.568, 0.218, 11.799], [-9.342, 1.143, 10.271], [-3.844, 1.143, 10.271], [-14.84, 1.143, 10.271], [-9.901, 3.978, 10.271], [-4.403, 3.978, 10.271], [-15.398, 3.978, 10.271], [-8.247, 2.826, 9.84], [-2.749, 2.826, 9.84], [-13.744, 2.826, 9.84], [-10.996, 5.661, 9.84], [-5.498, 5.661, 9.84], [-0.001, 5.661, 9.84], [-7.147, 4.507, 9.361], [-1.65, 4.507, 9.361], [-12.645, 4.507, 9.361], [-6.598, 1.672, 9.36], [-1.101, 1.672, 9.36], [-12.096, 1.672, 9.36], [-8.132, 0.289, 7.794], [-2.634, 0.289, 7.794], [-13.629, 0.289, 7.794], [-5.614, 3.124, 7.794], [-0.117, 3.124, 7.794], [-11.112, 3.124, 7.794], [-8.832, 2.62, 7.878], [-3.335, 2.62, 7.878], [-14.33, 2.62, 7.878], [-10.412, 5.455, 7.878], [-4.914, 5.455, 7.878], [-15.909, 5.455, 7.878], [-6.672, 1.606, 6.255], [-1.174, 1.606, 6.255], [-12.169, 1.606, 6.255], [-7.075, 4.441, 6.255], [-1.578, 4.441, 6.255], [-12.573, 4.441, 6.255], [-10.898, 0.029, 5.933], [-5.401, 0.029, 5.933], [-16.396, 0.029, 5.933], [-8.346, 2.864, 5.933], [-2.848, 2.864, 5.933], [-13.843, 2.864, 5.933], [-9.98, 3.944, 5.5], [-4.482, 3.944, 5.5], [-15.477, 3.944, 5.5], [-9.265, 1.109, 5.5], [-3.767, 1.109, 5.5], [-14.762, 1.109, 5.5], [-10.48, 5.785, 21.716], [-6.11, 5.801, 21.777], [-2.018, 5.893, 22.429], [-14.47, 5.886, 22.436], [-10.301, 8.722, 22.438], [-6.268, 8.728, 22.422], [-2.16, 8.632, 21.769], [-14.286, 8.624, 21.725], [-12.346, 7.26, 22.563], [-8.332, 7.125, 22.4], [-4.174, 7.279, 22.502], [0.048, 7.438, 22.49], [-12.422, 4.43, 22.564], [-8.326, 4.604, 22.491], [-4.102, 4.429, 22.5], [0.051, 4.291, 22.4], [-12.45, 5.862, 24.551], [-8.264, 5.887, 24.568], [-4.077, 5.865, 24.53], [-0.026, 5.852, 24.421], [-12.329, 8.696, 24.549], [-8.26, 8.687, 24.421], [-4.211, 8.701, 24.536], [-0.022, 8.722, 24.567], [-10.334, 7.198, 24.404], [-6.195, 7.185, 24.346], [-2.081, 7.386, 24.378], [-14.455, 7.367, 24.428], [-10.324, 4.532, 24.429], [-6.206, 4.551, 24.373], [-2.091, 4.351, 24.353], [-14.444, 4.362, 24.403], [-10.331, 5.87, 26.549], [-6.208, 5.87, 26.549], [-2.085, 5.87, 26.549], [-14.454, 5.87, 26.549], [-10.331, 8.705, 26.549], [-6.208, 8.705, 26.549], [-2.085, 8.705, 26.549], [-14.454, 8.705, 26.549], [-12.393, 7.288, 26.549], [-8.27, 7.288, 26.549], [-4.146, 7.288, 26.549], [-0.023, 7.288, 26.549], [-12.393, 4.453, 26.549], [-8.27, 4.453, 26.549], [-4.146, 4.453, 26.549], [-0.023, 4.453, 26.549], [-12.393, 5.87, 28.604], [-8.27, 5.87, 28.604], [-4.146, 5.87, 28.604], [-0.023, 5.87, 28.604], [-12.393, 8.705, 28.604], [-8.27, 8.705, 28.604], [-4.146, 8.705, 28.604], [-0.023, 8.705, 28.604], [-10.331, 7.288, 28.604], [-6.208, 7.288, 28.604], [-2.085, 7.288, 28.604], [-14.454, 7.288, 28.604], [-10.331, 4.453, 28.604], [-6.208, 4.453, 28.604], [-2.085, 4.453, 28.604], [-14.454, 4.453, 28.604]]}, "run_times": ["search of a film's placings with PET-MAD (184 atoms): 129 s on 16 vCPUs (Intel Xeon).", "r²SCAN+rVV10 relaxation of a slab, 5 runs (64 to 184 atoms): 106 to 859 s each on 16 vCPUs (AMD EPYC, Intel Xeon).", "r²SCAN+rVV10 levels of a slab (184 atoms): 642 s on 16 vCPUs (Intel Xeon)."]}